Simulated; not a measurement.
{"formula": "SrAlB3O7", "space_group": "Cmme", "property": "refractive index and optical absorption", "method": {"name": "r²SCAN by independent particles, moved to HSE06's gap, without excitons, local fields, phonons or spin–orbit coupling", "program": "dft", "known_error": "In our tests on 54 crystals with direct gaps over 1.2 eV, it missed the refractive index measured below the gap by 3% on average, while Abbe numbers were about a quarter too high, and absorption near the edge was often only half the measured."}, "notes": ["The onsets share the error of HSE06's gap. In our tests on 19 crystals other than halides to which it gave over 6 eV, HSE06 missed the measured gap, mostly an edge of absorption, by 0.65 eV on average, and was usually too narrow.", "The remaining notes are on the crystal's structure and ground state.", "The gap in r²SCAN is typically 20 to 30% too narrow, by our tests."], "values": {"refractive_index_at_long_wavelengths": 1.7, "electronic_permittivity": 2.89, "refractive_index_at_589_nm": 1.71, "birefringence_at_long_wavelengths": 0.006, "birefringence_at_589_nm": 0.005, "abbe_number": 100, "onset_of_direct_absorption_at_1_per_μm_eV": 7.75, "onset_above_band_gap_eV": 0.31, "onset_of_direct_absorption_at_10_per_μm_eV": 9.81, "direct_absorption_at_589_nm_per_μm": 0, "efficiency_of_an_ideal_solar_cell_0.5_μm_thick_by_direct_absorption_percent": 0.0}, "structure": {"cell": {"a": 8.089, "b": 11.849, "c": 4.41}, "sites": [["Sr", "4e", 0.25, 0.25, 0], ["Al", "4c", 0, 0, 0], ["B", "4b", 0.25, 0, 0.5], ["B", "8m", 0, 0.1353, 0.4629], ["O", "4g", 0, 0.25, 0.3462], ["O", "8m", 0, 0.1282, 0.7779], ["O", "16o", 0.145, 0.072, 0.304]], "relaxed_in": "r²SCAN", "starting_structure": "a guess, made by putting other elements into another crystal's structure, and relaxing or resizing it with learned potentials"}, "ground_state": {"method": "r²SCAN", "program": "dft", "energy_above_hull_meV_per_atom": 0, "magnetic_order": "none"}, "notes_on_the_results": {"notes": ["Every transition is moved up by 1.23 eV, which makes the least direct gap 7.43 eV, as in HSE06. That is also its band gap.", "The transition across r²SCAN's least direct gap, at Γ, is weak: its Kane energy 2|p|²/m is 0.54 eV, as a mean over polarisations (1.6 along a, 0.00 along b and 0.00 along c). The first transition at that point whose mean Kane energy is 1 eV or more lies 0.30 eV higher.", "Direct absorption that is under 1 per μm, but can still matter in a thick piece, begins at the least direct gap of 7.43 eV.", "Some polarisation reaches 1 per μm at 7.49 eV, and at 8.18 eV all of them do, a spread of 0.69 eV. By axis, it is first reached at 7.49 eV along a, 7.74 eV along b and 8.18 eV along c.", "Up to 14 eV, the mean ε₂, smoothed, has a peak of 3.5 at 11.7 eV."]}, "run_times": {"this_property": ["HSE06 single point with band energies (24 atoms, 45 k-points, bands at 7 k-points): 18 s on 16 vCPUs (AMD EPYC).", "r²SCAN single point with independent-particle optics, 2 runs (24 atoms, 80 k-points): 22 s (1 k-point for the optics, 51 empty bands) and 6.8 min (68 empty bands) on 4 vCPUs (AMD EPYC).", "Together these used 33 vCPU-minutes."]}}